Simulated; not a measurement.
{"formula": "BaSrAgSb", "space_group": "F-43m", "property": "effective masses", "method": {"name": "r²SCAN+rVV10 without spin–orbit coupling or phonons, as the bare bands' conductivity masses, averaged over each edge's carriers at 300 K", "program": "The DFT code and BoltzTraP2 26.3.1", "known_error": "In our tests against HSE06 with spin–orbit coupling, r²SCAN's mean masses were 8% off for the electrons of 12 semiconductors and 13% off for the holes of nine, which were mostly too light."}, "notes": ["The distance to the next band is the least at one k-point, among the states within 0.1 eV of the edge.", "Coordinates of k are in the reciprocal axes of the conventional cell."], "caution": "The crystal's structure or ground state is in some doubt; see the notes after the results.", "values": {"electron_mass_mₑ": 0.17, "electron_density_of_states_mass_mₑ": 1.0, "effective_density_of_conduction_states_at_300_K_per_cm3": 2.6e+19, "conduction_bottom_at": "near k = (0.4, 0.01, 0)", "distance_to_the_next_conduction_band_eV": 0.68, "hole_mass_mₑ": 0.21, "hole_density_of_states_mass_mₑ": 1.1, "effective_density_of_valence_states_at_300_K_per_cm3": 3e+19, "valence_top_at": "near k = (0.4, 0.4, 0.4)", "distance_to_the_next_valence_band_eV": 1.53}, "structure": {"cell": {"a": 8.082}, "sites": [["Ba", "4a", 0, 0, 0], ["Sr", "4b", 0.5, 0.5, 0.5], ["Ag", "4c", 0.25, 0.25, 0.25], ["Sb", "4d", 0.75, 0.75, 0.75]], "relaxed_in": "r²SCAN+rVV10", "starting_structure": "a calculated one from the Alexandria database"}, "ground_state": {"method": "r²SCAN+rVV10", "program": "dft", "energy_above_hull_meV_per_atom": 82, "magnetic_order": "none"}, "notes_on_the_results": {"notes": ["The remaining notes are on the crystal's structure and ground state.", "In r²SCAN+rVV10, a gap as narrow as this crystal's is often half the real one, or less."]}, "run_times": {"this_property": ["r²SCAN+rVV10 single point with band energies, 5 runs (4 atoms, 6×6×6 k-mesh): from 6 s (bands at 2 k-points) to 14 s (bands at 247 k-points) on 4 vCPUs (AMD EPYC), summing to 53 s.", "r²SCAN+rVV10 single point with band energies, 2 runs (4 atoms, 6×6×6 k-mesh, bands at 320 k-points): 5 to 10 s each on 16 vCPUs (AMD EPYC).", "BoltzTraP2, band interpolation and Boltzmann transport (4 atoms, 3 bands, 495 irreducible k-points): 17 s on 4 vCPUs (AMD EPYC).", "Together these used 8.7 vCPU-minutes."]}}